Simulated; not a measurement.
{"formula": "LaNb2Ge2", "space_group": "I4/mmm", "property": "plasma frequency and Fermi velocity", "method": {"name": "r²SCAN", "program": "The DFT code and BoltzTraP2 26.3.1", "known_error": "In our tests on 28 metals, its plasma frequencies missed the measured ones by 13% in the median and were mostly too high, most of all in the magnets Fe and FeSn, at 1.7 and 2.6 times the measured."}, "notes": ["BoltzTraP2 interpolated the bands from 1183 irreducible k-points. The sums over the Fermi surface are at 300 K, without spin–orbit coupling. The plasma frequency is Drude's, unscreened. All electrons are taken to have one mean free path λ, which isn't calculated. Correlations that make electrons heavier are left out."], "structure": {"cell": {"a": 4.136, "c": 12.221}, "sites": [["La", "2a", 0, 0, 0], ["Nb", "4d", 0, 0.5, 0.25], ["Ge", "4e", 0, 0, 0.3925]], "relaxed_in": "r²SCAN", "starting_structure": "a calculated one from the Alexandria database"}, "values": {"plasma_frequency_eV": 3.59, "rms_fermi_velocity_1e5_m_per_s": 5.66, "resistivity_times_mean_free_path_1e-16_ohm_m2": 23.1, "lowest_plasma_frequency_eV": 1.92, "highest_plasma_frequency_eV": 4.17, "resistivity_times_mean_free_path_along_best_axis_1e-16_ohm_m2": 17.6, "resistivity_times_mean_free_path_along_worst_axis_1e-16_ohm_m2": 61.4}, "ground_state": {"method": "r²SCAN", "program": "dft", "energy_above_hull_meV_per_atom": 23, "magnetic_order": "none"}, "notes_on_the_results": {"notes": ["The plasma frequency is 4.17 eV in the ab plane and 1.92 along c, with a root mean square of 3.59. On their own k-mesh, these sums have 0.32 states per eV and atom at the Fermi level.", "The resistivity times λ is 17.6 × 10⁻¹⁶ Ω m² in the ab plane and 61.4 along c, with a harmonic mean of 23.1."]}, "run_times": {"this_property": ["r²SCAN single point with band energies, 5 runs (5 atoms, 400 k-points): from 10 s (bands at 87 k-points) to 21 s (bands at 320 k-points) on 4 vCPUs (AMD EPYC), summing to 80 s.", "r²SCAN single point with band energies, 2 runs (5 atoms, 400 k-points): 7 s (bands at 525 k-points) and 14 s (bands at 1,183 k-points) on 16 vCPUs (AMD EPYC).", "BoltzTraP2, band interpolation and Boltzmann transport, 4 runs (5 atoms, 4 bands): from 6 s (525 irreducible k-points) to 21 s (1,183 irreducible k-points) on 4 vCPUs (AMD EPYC), summing to 41 s.", "Together these used 14 vCPU-minutes."]}}